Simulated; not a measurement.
{"formula": "AgV6O15", "space_group": "Cm", "property": "relaxed structure and formation energy", "method": {"name": "r²SCAN+U (U = 1 eV on V)", "program": "dft", "known_error": "On oxides and halides with a U in our tests, it missed measured formation enthalpies by 0.03 eV per atom and volumes by 1% on average. Its competing phases and elements may have used any of our builds. Put on one zero, their energies agreed within 0.13 meV per atom in nine of ten, but about one magnetic run in fifty ended in another state."}, "notes": ["The hull is built from a list of measured and predicted phases of these elements, in the same method. Most of those were relaxed by a learned potential and then loosely by DFT, which in a few left the potential's cell as it was.", "The energies of the metals with a U, and of O₂, F₂ and Cl₂, each have a shift that is fitted to measured formation enthalpies.", "The states at the Fermi level are averaged over about 0.1 eV.", "A label such as V1 counts that element's sites, in the structure's order.", "The formation energy is relative to fcc Ag, V's fitted energy and O₂'s fitted energy.", "Our list of phases has no other structure of this formula, so none was compared.", "r²SCAN+U can choose the wrong magnetic order, or give one to a crystal that really has none."], "caution": "Some of these results are doubtful; see the notes after them.", "values": {"formation_energy_eV_per_atom": -2.192, "energy_above_hull_meV_per_atom": 7, "band_gap_eV": 0.0, "states_at_fermi_level_per_eV_per_atom": 0.11, "unenhanced_sommerfeld_coefficient_mJ_per_K2_per_mol_of_atoms": 0.25, "density_g_per_cm3": 4.17, "volume_Å3_per_atom": 11.84, "magnetic_order": "ferromagnetic", "kind_of_order_is_decided_in_this_method": false, "net_moment_μB_per_formula_unit": 1.0, "dimensions_of_bonding": 3, "is_polar": true, "nearest_neighbours_Å": {"V–O": 1.56, "Ag–O": 2.42}, "neighbours": {"Ag": "7 O at 2.42 to 2.56 Å", "V1 and V6": "6 O (4 at 1.59 to 1.89 and 2 at 2.13 to 2.35 Å) [VO₆ octahedron, uneven bonds, angles 72 to 107°]", "V2 and V5": "5 O at 1.60 to 2.01 Å [distorted VO₅ square pyramid; more O from 2.53 Å]", "V3 and V4": "6 O (1 at 1.56 to 1.61, 4 at 1.85 to 1.99 and 1 at 2.35 to 2.41 Å) [VO₆ octahedron, uneven bonds, angles 75 to 105°]", "O1 and O7": "1 V at 1.56 to 1.59 Å", "O2 and O13": "4 V (2 at 1.85 to 1.87 and 2 at 2.32 to 2.41 Å, the nearest two 147 to 152° apart)", "O3, O5, O10 and O12": "3 V at 1.87 to 2.01 Å", "O4": "3 V (1 at 1.79, 1 at 1.91 and 1 at 2.18 Å, the nearest two 136° apart)", "O6, O8 and O9": "1 V at 1.60 to 1.61 Å and 2 Ag at 2.42 to 2.56 Å", "O11": "3 V (1 at 1.78, 1 at 1.94 and 1 at 2.13 Å)", "O14": "1 V at 1.60 Å and 1 Ag at 2.51 Å (V–O–Ag 145°)", "O15": "2 V at 1.76 and 1.79 Å (179° apart)"}, "shortest_distances_of_other_pairs_Å": {"V–V": 3.06, "Ag–Ag": 3.59, "Ag–V": 3.64}, "lowest_mixture_of_other_formulas": [{"formula": "AgV3O8", "space_group": "P2_1/m", "share_of_atoms": 0.545, "formation_energy_eV_per_atom": -2.076, "structure_is_from": "the Materials Project"}, {"formula": "V3O7", "space_group": "C2/c", "share_of_atoms": 0.455, "formation_energy_eV_per_atom": -2.347, "structure_is_from": "the Materials Project"}], "energy_above_that_mixture_meV_per_atom": 7}, "structure": {"cell": {"a": 15.401, "b": 3.591, "c": 10.058, "beta": 110.49}, "sites": [["Ag", "2a", -0.0008, 0, -0.0032], ["V", "2a", 0.1135, 0, 0.5188], ["V", "2a", 0.283, 0, 0.8113], ["V", "2a", 0.3384, 0, 0.5087], ["V", "2a", 0.6591, 0, 0.2989], ["V", "2a", 0.7057, 0, 0.9897], ["V", "2a", 0.8797, 0, 0.2836], ["O", "2a", 0.1103, 0, 0.675], ["O", "2a", 0.1813, 0, 0.3426], ["O", "2a", 0.2364, 0, 0.9732], ["O", "2a", 0.2634, 0, 0.6249], ["O", "2a", 0.364, 0, 0.3275], ["O", "2a", 0.3941, 0, 0.8828], ["O", "2a", 0.4376, 0, 0.6246], ["O", "2a", 0.5583, 0, 0.176], ["O", "2a", 0.5952, 0, 0.9307], ["O", "2a", 0.6322, 0, 0.4765], ["O", "2a", 0.7331, 0, 0.1774], ["O", "2a", 0.7531, 0, 0.8275], ["O", "2a", 0.8129, 0, 0.4577], ["O", "2a", 0.8885, 0, 0.1294], ["O", "2a", 0.9973, 0, 0.4041]], "relaxed_in": "r²SCAN+U (U = 1 eV on V)", "before_relaxation": {"source": "a calculated one from the Materials Project", "space_group": "Cm", "cell": {"a": 15.711, "b": 3.664, "c": 10.239, "beta": 109.7}, "sites": [["Ag", "2a", 0, 0, 0], ["V", "2a", 0.1109, 0, 0.5165], ["V", "2a", 0.2833, 0, 0.8104], ["V", "2a", 0.333, 0, 0.5034], ["V", "2a", 0.6596, 0, 0.3021], ["V", "2a", 0.7089, 0, 0.9926], ["V", "2a", 0.8794, 0, 0.2843], ["O", "2a", 0.1058, 0, 0.6728], ["O", "2a", 0.1831, 0, 0.3486], ["O", "2a", 0.2385, 0, 0.9721], ["O", "2a", 0.2606, 0, 0.6236], ["O", "2a", 0.3631, 0, 0.3286], ["O", "2a", 0.3941, 0, 0.8767], ["O", "2a", 0.4317, 0, 0.6185], ["O", "2a", 0.5595, 0, 0.178], ["O", "2a", 0.5987, 0, 0.9323], ["O", "2a", 0.6302, 0, 0.4775], ["O", "2a", 0.7342, 0, 0.1779], ["O", "2a", 0.7557, 0, 0.8292], ["O", "2a", 0.8107, 0, 0.4541], ["O", "2a", 0.8896, 0, 0.1294], ["O", "2a", 0.9965, 0, 0.4023]]}}, "notes_on_the_results": {"notes": ["DFT reaches this structure both by itself and after a learned potential has taken the relaxation's first steps. No distortion of lower symmetry was looked for, except any that an order of spins or orbitals brings, so the crystal may be unstable against one.", "Through its 7 O, Ag shares faces with 2 Ag, and corners with 7 V. Through its 5 to 6 O, each V shares edges with 2 to 5 V, and corners with 0 to 2 Ag and 3 to 4 V (V–O–V 106 to 179°).", "The magnetic order is undecided, since the lowest states are too close to rank with confidence.", "Occupations of the d shells' natural orbitals, out of 1 for each spin, with U = 1 eV on V: V1, majority 0.39, 0.38, 0.33, 0.31, 0.30 and minority 0.38, 0.32, 0.31, 0.29, 0.20; V2, majority 0.38, 0.35, 0.33, 0.32, 0.28 and minority 0.38, 0.33, 0.31 × 2, 0.21; V3, majority 0.40, 0.36, 0.33, 0.31 × 2 and minority 0.39, 0.32, 0.31 × 2, 0.16; V4, majority 0.52, 0.39, 0.32, 0.31, 0.30 and minority 0.36, 0.30, 0.28, 0.27, 0.15. Other sites are left out.", "The electrons with a U may settle in several states, and this is the lowest that a search found in this cell.", "Its Fermi level lies about 0.6 eV above a gap of about 0.9 eV, with 1 electron between them for every 22 atoms.", "The crystal comes out as a metal with its U, which suits insulators: a U favours moments, and an order of charges or orbitals that would open a gap can be missed."]}, "run_times": {"relaxation_and_ground_state": ["The learned potential PET-OMat, first guess at the structure, which DFT may not use (22 atoms): 12 s on 4 vCPUs (AMD EPYC).", "r²SCAN+U single point, 17 runs (spin-polarised): from 13 s (22 atoms, 96 k-points, light settings) to 4.6 min (44 atoms, 200 k-points) on 16 vCPUs (AMD EPYC), summing to 13 min.", "r²SCAN+U single point, 3 runs (22 atoms, light settings): from 17 s (24 k-points, spin-polarised) to 20 s (81 k-points) on 4 vCPUs (AMD EPYC), summing to 55 s.", "r²SCAN+U search for the lowest filling of the orbitals, 3 runs (22 atoms, spin-polarised, light settings): from 26 s (15 k-points) to 2.7 min (10 k-points) on 4 vCPUs (AMD EPYC), summing to 3.6 min.", "r²SCAN+U relaxation, 2 runs (22 atoms, spin-polarised): 37 s (60 k-points, 6 steps) and 82 s (144 k-points, 7 steps) on 16 vCPUs (AMD EPYC).", "r²SCAN+U single point, 6 runs (spin-polarised, light settings): from 28 s (22 atoms, 81 k-points) to 4.2 min (44 atoms, 48 k-points) on 16 vCPUs (AMD EPYC), summing to 7.6 min.", "r²SCAN+U relaxation (44 atoms, 90 k-points, spin-polarised, 2 steps): 11 min on 16 vCPUs (AMD EPYC).", "r²SCAN+U single point with band energies, 2 runs (22 atoms, 400 k-points, spin-polarised): 60 s (bands at 31 k-points) and 2.0 min (bands at 268 k-points) on 16 vCPUs (AMD EPYC).", "Together these used 10 vCPU-hours."]}}